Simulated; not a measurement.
{"material": "amorphous Sc₀.₆La₀.₄O₁.₅ on monolayer MoS₂", "family": "amorphous insulators on monolayer channels", "design": {"channel": "MoS2", "host": "Sc", "guest": "La", "share": 0.4, "nitrogen": 0}, "what": "one cell of amorphous Sc₀.₆La₀.₄O₁.₅", "formula": "La16Sc24O60", "method": "Quenched from the melt with the learned potential PET-MAD, which also gave the vibrations, and relaxed with its cell in r²SCAN (our DFT code). The gap with vibrations is from one snapshot, so its difference from the gap at rest is noisy. A gap is at Γ. It passes over one filled level for every 20 anions, and up to as many empty ones that are spread over fewer than ten atoms. The optical permittivity is from r²SCAN in VASP.", "check_against_measurements": {"summary": "This method failed its check, against 20 barriers for holes by photoemission on MoS₂ and WS₂ of one or more layers. A change of insulator was 1.31 eV off (root mean square), where 0.5 was allowed and predicting no change gives 1.28. The values were 1.0 eV off, and the worst, one each of TiO₂ and ZnO, 2.5 eV. Three changes of channel on silica were 0.95 eV off, against 0.57. Six conduction edges by internal photoemission were from 0.4 eV too low to 1.4 eV too high. These figures are from before hydrogen was tethered to the anions in the melt. The channel's gap, which the barrier for electrons subtracts, is unchecked, as are the density, the permittivity and the bonds.", "properties": {}}, "caveats": ["By our own rule, a cell is partly crystallised if its cations' strongest Bragg peak is over half a perfect crystal's. Glassy ones have 0.15 to 0.4 of it, and some lie between.", "The hybrid's gaps of these glasses can miss those of real films by about 2 eV either way. Silica's is 9.9 eV against a measured 8.9 (Afanas'ev and Stesmans, 2000)."], "quench_ps": 14.4, "partly_crystallised": false, "density_g_cm3": 4.857, "optical_permittivity_zz": 4.271, "gap_ev": {"r2scan": 4.06, "hse06": 5.117, "dielectric_dependent_pbe0": 5.723, "dielectric_dependent_pbe0_with_vibrations": 5.258}, "cations": {"La": {"anions_around": 6.875, "median_bond_angstrom": 2.497}, "Sc": {"anions_around": 5.542, "median_bond_angstrom": 2.095}}, "largest_force_left_ev_angstrom": 0.035, "structure_from_learned_potential": {"lattice_angstrom": [[11.408, 0.0, 0.0], [0.0, 11.408, 0.0], [0.0, 0.0, 11.408]], "sites_fractional": [["La", 0.5081, 0.0859, 0.5852], ["O", 0.9856, 0.5505, 0.5253], ["O", 0.6072, 0.9445, 0.4838], ["Sc", 0.6697, 0.3904, 0.6248], ["La", 0.3228, 0.8312, 0.615], ["Sc", 0.5578, 0.6172, 0.5095], ["Sc", 0.5105, 0.406, 0.2465], ["Sc", 0.3236, 0.6025, 0.3207], ["O", 0.7604, 0.3027, 0.0256], ["O", 0.2214, 0.6533, 0.6719], ["O", 0.0697, 0.7259, 0.996], ["Sc", 0.691, 0.8726, 0.0455], ["O", 0.1192, 0.8092, 0.5357], ["Sc", 0.4174, 0.2154, 0.9935], ["O", 0.598, 0.5211, 0.146], ["Sc", 0.8829, 0.7118, 0.9208], ["Sc", 0.9858, 0.8847, 0.6333], ["O", 0.8422, 0.0004, 0.6269], ["La", 0.9379, 0.4326, 0.6965], ["Sc", 0.9876, 0.7316, 0.1586], ["O", 0.4719, 0.5052, 0.393], ["O", 0.6652, 0.2066, 0.6287], ["Sc", 0.2731, 0.4973, 0.0549], ["O", 0.4765, 0.8194, 0.9775], ["Sc", 0.9721, 0.9885, 0.0406], ["La", 0.1064, 0.4295, 0.3084], ["O", 0.749, 0.3798, 0.7758], ["O", 0.6275, 0.033, 0.9904], ["Sc", 0.027, 0.1433, 0.8138], ["La", 0.7002, 0.1581, 0.1666], ["La", 0.2569, 0.8638, 0.0532], ["O", 0.1177, 0.0289, 0.9516], ["Sc", 0.8322, 0.1644, 0.5655], ["O", 0.3404, 0.671, 0.1454], ["La", 0.1723, 0.8816, 0.3539], ["La", 0.1664, 0.1442, 0.5587], ["O", 0.2894, 0.3309, 0.9858], ["La", 0.5206, 0.8588, 0.3165], ["O", 0.2495, 0.8275, 0.8419], ["O", 0.6766, 0.9666, 0.2273], ["La", 0.386, 0.5669, 0.7634], ["O", 0.3375, 0.9573, 0.2296], ["O", 0.8253, 0.154, 0.3892], ["O", 0.8191, 0.3518, 0.5346], ["O", 0.6203, 0.7539, 0.1538], ["Sc", 0.134, 0.6334, 0.5158], ["Sc", 0.8001, 0.3484, 0.3614], ["O", 0.716, 0.5695, 0.5838], ["O", 0.2111, 0.5356, 0.8848], ["O", 0.5077, 0.4646, 0.6214], ["O", 0.9738, 0.7751, 0.7726], ["O", 0.5426, 0.2729, 0.8916], ["Sc", 0.1294, 0.6982, 0.8321], ["O", 0.2409, 0.499, 0.4549], ["O", 0.655, 0.7056, 0.3913], ["Sc", 0.3704, 0.4021, 0.5263], ["La", 0.7164, 0.1575, 0.8395], ["O", 0.105, 0.0028, 0.6966], ["O", 0.8059, 0.5166, 0.3316], ["O", 0.915, 0.5469, 0.8627], ["O", 0.0805, 0.8882, 0.1708], ["O", 0.4523, 0.5374, 0.9548], ["O", 0.3764, 0.7406, 0.4201], ["O", 0.8564, 0.6101, 0.088], ["O", 0.3031, 0.0066, 0.4778], ["O", 0.9066, 0.083, 0.1683], ["Sc", 0.4943, 0.6677, 0.0646], ["O", 0.2091, 0.1845, 0.7717], ["La", 0.9433, 0.4214, 0.0269], ["La", 0.699, 0.825, 0.6813], ["O", 0.8918, 0.0829, 0.9056], ["La", 0.6437, 0.44, 0.9459], ["O", 0.8537, 0.7908, 0.5411], ["La", 0.8135, 0.9237, 0.3842], ["O", 0.1522, 0.2181, 0.341], ["O", 0.3636, 0.0497, 0.9593], ["O", 0.9805, 0.2172, 0.6511], ["Sc", 0.985, 0.1501, 0.3038], ["O", 0.3845, 0.2369, 0.4768], ["O", 0.1451, 0.6636, 0.3259], ["Sc", 0.8336, 0.633, 0.4639], ["O", 0.3883, 0.9915, 0.726], ["O", 0.326, 0.4396, 0.2226], ["O", 0.1081, 0.4873, 0.1212], ["O", 0.8756, 0.7427, 0.2975], ["Sc", 0.2397, 0.0167, 0.8238], ["O", 0.4752, 0.2361, 0.1574], ["O", 0.6422, 0.3065, 0.3063], ["La", 0.3379, 0.1527, 0.2937], ["O", 0.9414, 0.3206, 0.2553], ["O", 0.0253, 0.019, 0.4242], ["Sc", 0.2063, 0.3505, 0.8321], ["O", 0.286, 0.3991, 0.6829], ["O", 0.7195, 0.7736, 0.8861], ["O", 0.6147, 0.9936, 0.7523], ["Sc", 0.736, 0.6329, 0.2224], ["O", 0.8672, 0.8458, 0.0567], ["O", 0.5005, 0.7196, 0.6482], ["Sc", 0.4959, 0.9611, 0.8811], ["O", 0.0323, 0.3211, 0.8616]]}, "structure_after_r2scan": {"lattice_angstrom": [[11.239, 0.166, 0.297], [0.166, 11.268, 0.153], [0.297, 0.153, 11.517]], "sites_fractional": [["La", 0.5235, 0.0837, 0.5758], ["O", 0.9892, 0.5558, 0.5214], ["O", 0.5977, 0.9484, 0.4567], ["Sc", 0.6781, 0.3872, 0.6207], ["La", 0.315, 0.834, 0.6142], ["Sc", 0.5473, 0.6182, 0.5031], ["Sc", 0.5164, 0.4101, 0.2339], ["Sc", 0.3263, 0.5982, 0.3176], ["O", 0.7676, 0.336, 0.0346], ["O", 0.2191, 0.6483, 0.6768], ["O", 0.0506, 0.7311, 0.9936], ["Sc", 0.6543, 0.9026, 0.0589], ["O", 0.1127, 0.8046, 0.5329], ["Sc", 0.4419, 0.207, 0.9883], ["O", 0.6081, 0.5313, 0.141], ["Sc", 0.8696, 0.7035, 0.9349], ["Sc", 0.9814, 0.8913, 0.6379], ["O", 0.8863, 0.0484, 0.7011], ["La", 0.9448, 0.4376, 0.6998], ["Sc", 0.018, 0.694, 0.1685], ["O", 0.4755, 0.4992, 0.3868], ["O", 0.6787, 0.2016, 0.6208], ["Sc", 0.2755, 0.4825, 0.0498], ["O", 0.4951, 0.8366, 0.9851], ["Sc", 0.9579, 0.9722, 0.042], ["La", 0.0844, 0.4365, 0.3274], ["O", 0.7598, 0.3681, 0.7643], ["O", 0.5935, 0.0638, 0.9772], ["Sc", 0.0103, 0.1358, 0.8135], ["La", 0.7163, 0.1757, 0.1514], ["La", 0.2648, 0.8718, 0.0553], ["O", 0.0978, 0.0135, 0.9367], ["Sc", 0.8615, 0.1694, 0.5645], ["O", 0.3678, 0.7077, 0.1737], ["La", 0.1538, 0.8868, 0.3536], ["La", 0.18, 0.1439, 0.5604], ["O", 0.2885, 0.3173, 0.9886], ["La", 0.4943, 0.8574, 0.3127], ["O", 0.262, 0.8161, 0.847], ["O", 0.6477, 0.9863, 0.2126], ["La", 0.3847, 0.5562, 0.7683], ["O", 0.3237, 0.9719, 0.2209], ["O", 0.8227, 0.1581, 0.3934], ["O", 0.831, 0.3542, 0.5269], ["O", 0.6218, 0.7616, 0.1629], ["Sc", 0.1422, 0.6309, 0.5209], ["Sc", 0.7984, 0.348, 0.3579], ["O", 0.7183, 0.5785, 0.5873], ["O", 0.1956, 0.5246, 0.8909], ["O", 0.5108, 0.4618, 0.6123], ["O", 0.9628, 0.7658, 0.772], ["O", 0.5456, 0.2931, 0.8779], ["Sc", 0.1266, 0.7007, 0.8371], ["O", 0.2373, 0.4857, 0.4528], ["O", 0.6594, 0.7034, 0.3894], ["Sc", 0.3739, 0.3974, 0.5256], ["La", 0.7181, 0.15, 0.8274], ["O", 0.1311, 0.9775, 0.6836], ["O", 0.831, 0.5195, 0.3338], ["O", 0.8948, 0.5326, 0.8763], ["O", 0.0824, 0.87, 0.1665], ["O", 0.4324, 0.5488, 0.9676], ["O", 0.3824, 0.7197, 0.4366], ["O", 0.8685, 0.6159, 0.098], ["O", 0.3096, 0.9921, 0.4597], ["O", 0.9053, 0.0506, 0.194], ["Sc", 0.5088, 0.673, 0.0642], ["O", 0.1971, 0.1746, 0.7678], ["La", 0.9575, 0.4161, 0.0314], ["La", 0.6931, 0.7723, 0.7022], ["O", 0.8808, 0.1133, 0.9452], ["La", 0.6644, 0.4645, 0.9275], ["O", 0.8411, 0.8137, 0.5457], ["La", 0.7933, 0.9256, 0.3655], ["O", 0.1494, 0.2201, 0.3419], ["O", 0.3527, 0.0519, 0.9481], ["O", 0.0047, 0.2394, 0.6367], ["Sc", 0.984, 0.1462, 0.3071], ["O", 0.3853, 0.2299, 0.4783], ["O", 0.1468, 0.665, 0.3294], ["Sc", 0.8375, 0.6446, 0.461], ["O", 0.3921, 0.9953, 0.715], ["O", 0.3319, 0.4467, 0.2154], ["O", 0.1038, 0.5178, 0.1418], ["O", 0.8836, 0.7485, 0.2955], ["Sc", 0.2359, 0.0103, 0.8203], ["O", 0.4872, 0.2445, 0.15], ["O", 0.6461, 0.31, 0.2995], ["La", 0.3436, 0.1601, 0.2895], ["O", 0.9388, 0.3109, 0.2425], ["O", 0.0117, 0.03, 0.4524], ["Sc", 0.2069, 0.3344, 0.8352], ["O", 0.2884, 0.3925, 0.6858], ["O", 0.6908, 0.682, 0.8896], ["O", 0.6283, 0.9703, 0.748], ["Sc", 0.7396, 0.6358, 0.2256], ["O", 0.8219, 0.8686, 0.009], ["O", 0.4974, 0.7122, 0.6545], ["Sc", 0.4903, 0.963, 0.8644], ["O", 0.0298, 0.3153, 0.8607]]}, "run_times": ["r²SCAN and HSE06 on the channel in our DFT code, 2 runs (3 to 12 atoms): 8 to 30 s each on 16 vCPUs (AMD EPYC, Intel Xeon).", "melt, quench and vibrations of the glass with PET-MAD, 6 runs (100 atoms): 1,692 to 2,012 s each on 4 vCPUs (AMD EPYC).", "r²SCAN relaxation of the glass in our DFT code, 6 runs (100 atoms): 200 to 399 s each on 16 vCPUs (AMD EPYC, Intel Xeon).", "levels of the glass in our DFT code, once with HSE06 and twice with dielectric-dependent PBE0, 6 runs (100 atoms): 235 to 506 s each on 16 vCPUs (AMD EPYC, Intel Xeon).", "melt and quench of the film with PET-MAD, 16 runs (122 atoms): 839 to 2,504 s each on 4 vCPUs (AMD EPYC, Intel Xeon).", "relaxation of the sheet on the film with PET-MAD and D3, 16 runs (158 atoms): 248 to 758 s each on 4 vCPUs (AMD EPYC, Intel Xeon).", "r²SCAN+rVV10 relaxation of the stack in our DFT code, 15 runs (158 atoms): 78 to 184 s each on 16 vCPUs (AMD EPYC, Intel Xeon).", "r²SCAN+rVV10 relaxation of the stack in our DFT code, with no result as it stopped with an error, 2 runs: 358 to 585 s each on 16 vCPUs (AMD EPYC)."]}